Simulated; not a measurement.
{"formula": "Cu5Au6Ge", "space_group": "Cmmm", "property": "orbital make-up of the electronic states", "method": {"name": "r²SCAN, with Löwdin's projections of the states", "program": "our DFT code", "known_error": "In our tests on 61 crystals, our DFT code and VASP agreed within 0.05 eV on a centre and 1 point on a share nine times in ten, but another choice of orbitals often changes a share by 10 to 60% of itself, and typically moves a centre by 0.1 eV, or by 0.3 for an early metal's d and 0.7 for a metal's p."}, "notes": ["Our DFT code projects the states on free atoms' orbitals, made orthogonal by Löwdin's method, and our own script averages over energy, so counts and shares are approximate.", "A shell's centre is the mean energy of the middle 80% of its filled states, over all its element's atoms, and its marks are the means around their 10% and 90% points. Its count includes its share of the bonds, so a formally empty shell has one too.", "Energies are from the Fermi level, and states are counted down to −12 eV, or −17 for Ge 4s and Ge 4p. A shell may have gaps between its marks, so its centre is a mean and needn't be a level. Weight in a distant band can pull a mark far out, and the centre too.", "Densities of states are of both spins, and are converged to about 5%, except beside narrow peaks and in dips. Those at the Fermi level are averaged over about 0.1 eV, so beside a steep edge they take in its tail.", "These states are calculated without spin–orbit coupling, which would split Au 5d."], "caution": "Some of these results are doubtful; see the notes after them.", "structure": {"cell": {"a": 4.167, "b": 12.524, "c": 6.896}, "sites": [["Cu", "2a", 0, 0, 0], ["Cu", "4i", 0, 0.3332, 0], ["Cu", "4j", 0, 0.3287, 0.5], ["Au", "4l", 0, 0.5, 0.2429], ["Au", "8n", 0, 0.1685, 0.2449], ["Ge", "2d", 0, 0, 0.5]], "relaxed_in": "r²SCAN", "starting_structure": "a calculated one from the Alexandria database"}, "values": {"filled_shells": {"Cu 3d": {"electrons_per_atom": 9.8, "centre_eV": -2.53, "lower_mark_eV": -4.5, "upper_mark_eV": -1.8}, "Au 5d": {"electrons_per_atom": 9.7, "centre_eV": -4.88, "lower_mark_eV": -6.5, "upper_mark_eV": -2.5}, "Ge 4s": {"electrons_per_atom": 1.7, "centre_eV": -8.59, "lower_mark_eV": -11.2, "upper_mark_eV": -1.4}, "Ge 4p": {"electrons_per_atom": 3.1, "centre_eV": -4.4, "lower_mark_eV": -7.6, "upper_mark_eV": -0.6}}, "states_at_the_fermi_level_per_eV_per_atom": 0.31, "mean_states_per_eV_per_atom_in_ranges_from_the_fermi_level": {"−1.5 to 0 eV": 0.36, "−0.3 to 0 eV": 0.31, "0 to 0.3 eV": 0.3, "0 to 1.5 eV": 0.26}, "shares_at_the_fermi_level_percent": {"Au 5d": 16, "Cu 3d": 15, "Ge 4p": 15, "Ge 4s": 3, "the rest": 51}, "states_at_the_fermi_level_per_eV_per_atom_of_its_element": {"Cu 3d": 0.11, "Au 5d": 0.099, "Ge 4s": 0.11, "Ge 4p": 0.55}}, "ground_state": {"method": "r²SCAN", "program": "our DFT code", "energy_above_hull_meV_per_atom": 56, "magnetic_order": "none"}, "notes_on_the_results": {"notes": ["Within 1.5 eV of the Fermi level the density of states, per eV and atom and averaged over about 0.1 eV, is highest (0.49) at the lower end of that range. Within 1.5 eV of the Fermi level it is lowest (0.22) at the upper end of that range.", "The rest of the states lies in shells that aren't named, such as most elements' outer s, or in no orbital, as between the atoms. At the Fermi level it is so large that the named shells are a poor description. Most metals' empty p shells aren't projected on, so their neighbours' counts and shares take in part of that weight.", "The remaining notes are on the crystal's structure and ground state.", "The crystal's relaxation began in space group P2/m with 12 atoms in the primitive cell, and ended within 0.03 Å of the higher symmetry of space group Cmmm."]}, "run_times": {"this_property": ["Our DFT code, r²SCAN single point with density of states (12 atoms, 270 k-points, 1,870-point k-mesh for the density of states): 91 s on 16 vCPUs (Intel Xeon)."]}}